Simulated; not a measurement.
{"formula": "Li2CeBiS4", "space_group": "P2/m", "property": "magnetic ground state among collinear orders", "method": {"name": "r²SCAN", "program": "dft", "known_error": "On compounds of Ce, Yb and the actinides in our tests, it told rightly whether a magnet has a net moment or is an antiferromagnet in 29 of 41, and gave moments to 30 of 43 that have no magnetic order. Its competing phases and elements may have used any of our builds. Put on one zero, their energies agreed within 0.13 meV per atom in nine of ten, but about one magnetic run in fifty ended in another state."}, "notes": ["The moments are spins alone, and a site's is that within a sphere whose radius is about 0.4 of its atom's shortest bond.", "r²SCAN leaves the 4f electron of trivalent Ce at the Fermi level, which can make an insulator a metal. A partly filled 4f shell has several states in r²SCAN, and a calculation can end in one that is up to 0.1 eV per atom above the lowest.", "The ground state leaves out spin–orbit coupling, which may narrow or close its gap.", "Beside the open 4f shell of trivalent Ce, Eu or Yb, the gap in r²SCAN usually opens at the 4f levels, and was 4 to 8 times too narrow in our tests on five oxides.", "The moment on Ce is the spin alone, without the orbital moment, which opposes the spin and is usually larger."], "caution": "Some of these results are doubtful; see the notes after them.", "structure": {"cell": {"a": 6.68, "b": 4.036, "c": 6.985, "beta": 110.4}, "sites": [["Li", "1a", 0, 0, 0], ["Li", "1f", 0, 0.5, 0.5], ["Ce", "1e", 0.5, 0.5, 0], ["Bi", "1g", 0.5, 0, 0.5], ["S", "2m", 0.2422, 0, 0.7446], ["S", "2n", 0.2401, 0.5, 0.2491]], "relaxed_in": "r²SCAN", "starting_structure": "a calculated one from the Alexandria database"}, "values": {"magnetic_order": "ferromagnetic", "kind_of_order_is_decided_in_this_method": false, "net_moment_μB_per_formula_unit": 1.0, "magnetisation_T": 0.066, "site_moments_μB": {"Ce": 0.99}, "list_of_orders": [{"order": "spins opposed in none of the Ce–Ce pairs at 4.04 Å, all at 6.67 Å and none at 6.98 Å", "energy_meV_per_magnetic_atom": -69}, {"order": "spins opposed in all of the Ce–Ce pairs at 4.04 Å, all at 6.67 Å and all at 6.98 Å", "energy_meV_per_magnetic_atom": -69}, {"order": "spins opposed in none of the Ce–Ce pairs at 4.04 Å, none at 6.67 Å and all at 6.98 Å", "energy_meV_per_magnetic_atom": -0.7}, {"order": "spins opposed in all of the Ce–Ce pairs at 4.04 Å, none at 6.67 Å and none at 6.98 Å", "energy_meV_per_magnetic_atom": -0.4}, {"order": "parallel spins", "energy_meV_per_magnetic_atom": 0}]}, "ground_state": {"method": "r²SCAN", "program": "dft", "energy_above_hull_meV_per_atom": 19}, "notes_on_the_results": {"notes": ["By their coarse meshes of k-points, the list's energies can be several meV off.", "The magnetic order is undecided, since the lowest states are too close to rank with confidence. One of them has opposed spins and no net moment, and the values are for another.", "This is the lowest state found from nine collinear starts. The list's distances and energies, per Ce, are from rougher runs with fewer k-points, on the structure relaxed from parallel spins. With the two compared states relaxed and with the full k-points, the best other state lies within 0.1 meV per Ce of it. The list leaves out further states, from −0.3 up.", "The rougher runs and the final ones disagree by far more than their k-points explain, so they probably reached different fillings of the orbitals. So the differences from parallel spins in the list aren't couplings of the spins, and the order is in doubt.", "Its bands and formation energy have no values with spin–orbit coupling, since the further runs for that didn't find the crystal's gap again, even without the coupling.", "The sizes of their spin moments in μB with the coupling, and in brackets without it, are: Ce 0.98 (0.98), net 0.99 (1.00) per formula unit."]}}